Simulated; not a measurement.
{"material": "amorphous Al₇₀Mg₃₀ oxide", "family": "amorphous high-κ oxides", "design": {"base": "Al", "second": "Mg", "second_percent": 30, "third": null, "third_percent": 0, "fourth": null, "fourth_percent": 0, "nitrogen": 0}, "nominal_atomic_percent": {"Al": 29.79, "Mg": 12.77, "O": 57.45}, "method": "One cell of this glass, which learned potentials quenched from the melt and DFT then relaxed. One cell's values scatter about the glass's. Springs kept the hot anions from pairing. So fast a quench leaves more disorder than a real glass has, and the composition may really crystallise or unmix. VASP then calculated the cells in r²SCAN+rVV10 at one k-point, without spin. A cell counts as relaxed if no force is over 0.15 eV/Å. A learned potential proposes how the ions follow a strain or a field, and directions in which it slides are pinned. That can leave one cell's modulus a fifth too high. The moduli are Voigt's averages, an upper bound. Neighbours are counted within 1.32 times the cation's usual distance to its three nearest anions, and their means are over the cations. The mean bond length averages each kind of bond's median. The formation energy is from the elements' crystals and molecules, whose runs had their own cutoff and k-meshes, with no correction. The electrons' responses are plain r²SCAN's. The spectrum is of independent electrons on a finer mesh, with the empty bands raised by HSE06's shift. Tauc's line is fitted where α is 30,000 to 200,000 per cm, and no gap is given where it ends well below the cells' lowest transitions. The index is at 633 nm, from ε∞ in a finite field, with that spectrum's dispersion.", "check_against_measurements": {"summary": "Against measurements on dense films and bulk glasses of oxides and oxynitrides, this method's mean error, and its root-mean-square error in a change, were: density 1% low and 5% (45 cases); Young's modulus 18% low and 21% (29 cases); index 1% high and 3% (34 cases); dielectric constant κ 3% low and 37% (76 cases); Tauc gap 13% low and 23% (31 cases, and 1 with no value). Over amorphous materials of all sorts, they were 1% high and 2% for 50 bond lengths, and 1% high and 13% for 53 coordination numbers. No formation energy or thermal conductivity was compared.", "properties": {"density": {"bar": "met", "least_change_taken_as_resolved": "12%"}, "Young's modulus": {"bar": "missed, with an error in a change of 21% (23% among films), against a bar of 11% and 64% for predicting no change", "least_change_taken_as_resolved": "26%"}, "refractive index": {"bar": "missed, with an error in a change of 4.1% among films, against a bar of 3.5% and 19% for predicting no change", "least_change_taken_as_resolved": "7%"}, "dielectric constant κ": {"bar": "missed, with an error in a change of 37% (45% among films), against a bar of 15% and 90% for predicting no change", "least_change_taken_as_resolved": "57%"}, "Tauc gap": {"bar": "missed, with an error in a change of 23%, against a bar of 9% and 39% for predicting no change", "least_change_taken_as_resolved": "26%"}, "mean bond length": {"bar": "missed, with an error in a change of 2.7% among films, against a bar of 2% and 22% for predicting no change", "least_change_taken_as_resolved": "4%"}, "mean coordination number": {"bar": "missed, with an error in a change of 13% (15% among films), against a bar of 10% and 69% for predicting no change", "least_change_taken_as_resolved": "17%"}}}, "atoms_in_the_cell": {"Al": 30, "Mg": 13, "O": 58}, "density_g_per_cm3": 3.008, "youngs_modulus_gpa": 135.471, "mean_coordination": 4.605, "mean_bond_length_angstrom": 1.877, "formation_energy_ev_per_atom": -3.174, "bulk_modulus_gpa": 117.881, "shear_modulus_gpa": 51.767, "failures": [], "structure_from_the_learned_potential": {"cubic_cell_side_angstrom": 10.44, "positions_angstrom": {"Al": [[8.741, 5.288, 4.051], [9.154, 8.485, 4.827], [9.126, 5.565, 9.319], [7.97, 4.669, 6.998], [0.93, 2.502, 9.234], [4.301, 3.545, 0.97], [9.797, 10.296, 2.56], [9.816, 3.612, 1.278], [8.941, 0.848, 10.137], [5.291, 4.858, 6.222], [2.774, 4.936, 8.336], [7.05, 1.917, 5.66], [2.76, 2.647, 5.106], [1.746, 8.953, 1.21], [6.362, 0.508, 8.837], [6.711, 9.974, 3.72], [6.92, 7.022, 2.991], [6.963, 3.576, 2.755], [2.268, 0.596, 7.337], [1.224, 8.693, 6.6], [7.016, 7.932, 10.258], [3.181, 0.534, 10.252], [1.711, 1.734, 2.175], [7.093, 3.301, 10.166], [2.786, 5.687, 5.576], [1.633, 7.816, 9.303], [0.244, 4.108, 6.582], [3.864, 8.087, 6.028], [4.535, 8.505, 3.053], [9.844, 1.057, 7.123]], "Mg": [[4.872, 0.242, 6.303], [9.581, 2.472, 4.318], [9.484, 8.01, 1.084], [1.191, 4.359, 3.377], [6.671, 7.726, 6.145], [4.508, 8.798, 8.799], [8.93, 8.746, 8.214], [4.645, 1.372, 2.83], [1.642, 5.091, 0.424], [1.785, 7.924, 3.768], [4.025, 6.832, 0.779], [5.825, 5.488, 8.896], [4.194, 5.283, 3.282]], "O": [[8.681, 7.024, 3.904], [0.181, 2.615, 7.626], [6.398, 1.079, 7.204], [9.654, 5.163, 7.711], [5.494, 3.968, 10.221], [3.309, 1.568, 6.354], [1.03, 3.252, 5.049], [8.517, 7.202, 9.552], [1.209, 3.399, 1.662], [9.729, 4.336, 2.985], [1.843, 4.826, 6.854], [2.052, 3.801, 9.435], [4.394, 4.857, 7.751], [7.058, 9.369, 9.264], [6.349, 8.291, 4.197], [7.947, 3.504, 1.257], [5.919, 0.785, 4.692], [7.564, 7.687, 1.482], [9.134, 4.452, 5.541], [0.414, 8.382, 5.08], [0.436, 8.895, 2.507], [9.126, 10.1, 0.943], [6.727, 5.946, 6.952], [8.785, 1.579, 5.904], [3.842, 4.107, 5.095], [0.767, 0.112, 6.573], [5.445, 7.209, 9.848], [7.673, 4.479, 8.965], [5.253, 3.329, 2.494], [10.078, 5.039, 0.226], [2.352, 7.239, 6.337], [4.679, 0.271, 9.3], [7.31, 1.594, 9.897], [0.8, 7.643, 0.379], [10.014, 2.273, 10.393], [1.899, 0.281, 1.157], [4.542, 6.383, 5.451], [2.194, 5.903, 3.912], [3.678, 1.91, 0.925], [2.617, 6.351, 9.395], [0.463, 8.205, 8.104], [6.63, 3.608, 6.243], [2.018, 1.123, 8.997], [8.376, 8.555, 6.364], [0.062, 1.397, 2.908], [3.556, 8.851, 4.483], [9.329, 0.247, 8.562], [3.409, 5.02, 1.381], [8.512, 9.839, 3.723], [7.068, 5.226, 3.426], [7.632, 2.511, 3.905], [2.911, 9.41, 7.191], [5.412, 9.978, 2.464], [5.237, 8.719, 6.924], [2.808, 9.022, 9.974], [5.169, 6.88, 2.496], [3.048, 8.138, 2.055], [2.861, 1.891, 3.522]]}}, "structure_relaxed_by_dft": {"cubic_cell_side_angstrom": 10.426, "positions_angstrom": {"Al": [[8.726, 5.286, 4.051], [9.153, 8.476, 4.824], [9.121, 5.564, 9.305], [7.964, 4.658, 6.992], [0.925, 2.498, 9.225], [4.288, 3.538, 0.964], [9.783, 10.283, 2.552], [9.798, 3.61, 1.278], [8.925, 0.85, 10.123], [5.291, 4.845, 6.208], [2.772, 4.927, 8.327], [7.037, 1.913, 5.645], [2.75, 2.64, 5.1], [1.74, 8.943, 1.206], [6.35, 0.509, 8.82], [6.704, 9.968, 3.708], [6.911, 7.01, 2.99], [6.949, 3.569, 2.752], [2.258, 0.594, 7.327], [1.232, 8.671, 6.594], [7.004, 7.928, 10.246], [3.171, 0.531, 10.234], [1.709, 1.735, 2.167], [7.08, 3.303, 10.148], [2.795, 5.674, 5.576], [1.634, 7.802, 9.29], [0.243, 4.101, 6.576], [3.87, 8.072, 6.016], [4.533, 8.493, 3.045], [9.831, 1.051, 7.109]], "Mg": [[4.858, 0.244, 6.299], [9.56, 2.469, 4.31], [9.467, 7.993, 1.085], [1.184, 4.359, 3.382], [6.67, 7.714, 6.137], [4.502, 8.784, 8.787], [8.919, 8.733, 8.207], [4.635, 1.37, 2.824], [1.641, 5.081, 0.432], [1.791, 7.915, 3.755], [4.018, 6.818, 0.781], [5.819, 5.486, 8.876], [4.197, 5.27, 3.277]], "O": [[8.661, 7.02, 3.906], [0.18, 2.608, 7.617], [6.386, 1.078, 7.188], [9.652, 5.159, 7.701], [5.48, 3.971, 10.203], [3.301, 1.565, 6.347], [1.021, 3.244, 5.043], [8.498, 7.195, 9.536], [1.209, 3.4, 1.665], [9.709, 4.334, 2.982], [1.843, 4.812, 6.844], [2.046, 3.798, 9.428], [4.389, 4.86, 7.733], [7.043, 9.359, 9.251], [6.336, 8.286, 4.185], [7.931, 3.499, 1.255], [5.898, 0.784, 4.683], [7.551, 7.668, 1.479], [9.121, 4.442, 5.536], [0.426, 8.349, 5.078], [0.431, 8.879, 2.506], [9.112, 10.081, 0.938], [6.724, 5.94, 6.948], [8.77, 1.582, 5.898], [3.837, 4.096, 5.087], [0.762, 0.103, 6.556], [5.435, 7.203, 9.837], [7.671, 4.472, 8.95], [5.239, 3.327, 2.49], [10.067, 5.04, 0.232], [2.37, 7.22, 6.35], [4.666, 0.274, 9.278], [7.301, 1.597, 9.873], [0.796, 7.634, 0.38], [10.002, 2.27, 10.388], [1.886, 0.28, 1.155], [4.553, 6.371, 5.433], [2.195, 5.897, 3.911], [3.663, 1.905, 0.921], [2.624, 6.342, 9.389], [0.458, 8.194, 8.097], [6.624, 3.603, 6.226], [2.006, 1.12, 8.984], [8.369, 8.554, 6.358], [0.058, 1.4, 2.901], [3.555, 8.839, 4.474], [9.321, 0.245, 8.551], [3.404, 5.013, 1.384], [8.505, 9.823, 3.721], [7.051, 5.218, 3.426], [7.616, 2.489, 3.889], [2.913, 9.402, 7.177], [5.408, 9.968, 2.448], [5.237, 8.704, 6.921], [2.804, 9.013, 9.965], [5.162, 6.867, 2.49], [3.044, 8.129, 2.051], [2.856, 1.886, 3.517]]}}, "run_times": ["melt and quench on the learned potential PET-MAD-S 1.6 (with VASP's single points, to correct its pressure), 6 runs (99 to 101 atoms): 5,243 to 6,718 s each on 4 vCPUs (AMD EPYC, Intel Xeon).", "r²SCAN+rVV10 relaxation in VASP, 6 runs (99 to 101 atoms): 217 to 277 s each on 16 vCPUs (AMD EPYC).", "r²SCAN response to a field in VASP, 4 runs (101 atoms): 596 to 1,041 s each on 16 vCPUs (AMD EPYC).", "r²SCAN+rVV10 force constants in VASP, 4 runs (101 atoms): 514 to 866 s each on 16 vCPUs (AMD EPYC).", "r²SCAN+rVV10 elastic constants in VASP, 6 runs (99 to 101 atoms): 547 to 1,217 s each on 16 vCPUs (AMD EPYC, Intel Xeon).", "HSE06 levels in VASP, 4 runs (101 atoms): 83 to 197 s each on 16 vCPUs (AMD EPYC, Intel Xeon).", "r²SCAN optical spectrum in VASP, 4 runs (101 atoms): 398 to 662 s each on 16 vCPUs (AMD EPYC)."]}